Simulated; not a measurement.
{"formula": "Np3S5", "space_group": "Pnma", "property": "magnetic ordering temperature, exchange couplings and magnons", "method": {"name": "r²SCAN linear response, with a classical Monte Carlo", "program": "The DFT code and UppASD 6.0.2", "known_error": "Our tests had too few crystals with such spins to give its error."}, "notes": ["These values belong to the calculated collinear order, which may well not be the real one, and another order would have others.", "The spins are turned slightly, with all the electrons free to relax, and the energy is mapped on E = −Σ J e·e over pairs of unit vectors, so a positive J favours parallel spins.", "The response is on a k-mesh of 54 points, with 332 empty bands and a smearing of 0.05 eV.", "The Curie–Weiss temperature is much rougher than an ordering temperature, and can have the wrong sign where couplings compete.", "An element's sites are numbered as they come in the structure.", "The remaining notes are on the crystal's structure and ground state.", "A partly filled 5f shell has several states in r²SCAN, and a calculation can end in one that is up to 0.1 eV per atom above the lowest, with another gap and another ranking of the magnetic orders.", "The ground state's moments on neptunium are the spins alone, without the orbital moments that spin–orbit coupling brings. The real moments on neptunium, and their order, may be quite different, or they may vanish.", "r²SCAN puts the filled 5f levels of neptunium too high and the empty ones too low, so the real gap may be much wider than r²SCAN's.", "The ground state's band edges weren't searched for again with spin–orbit coupling, so its gap with that may be too wide. The ground state's two gaps alone don't show whether spin–orbit coupling has inverted the bands.", "With spin–orbit coupling a gap in r²SCAN is usually too narrow, unless the bands are inverted, so it needn't be nearer the real one than the gap without.", "r²SCAN can choose the wrong magnetic order, or give one to a crystal that really has none."], "caution": "The crystal's structure or ground state is in some doubt; see the notes after the results.", "values": {"curie_temperature_K": null}, "structure": {"cell": {"a": 11.858, "b": 8.094, "c": 7.486}, "sites": [["Np", "4c", 0.0052, 0.25, 0.06], ["Np", "8d", 0.1761, 0.0026, 0.522], ["S", "4c", 0.0012, 0.25, 0.4563], ["S", "4c", 0.1883, 0.25, 0.8341], ["S", "4c", 0.2877, 0.25, 0.3081], ["S", "8d", 0.0967, 0.5373, 0.1665]], "relaxed_in": "r²SCAN", "starting_structure": "a measured one from the Crystallography Open Database"}, "measured": ["The measured magnetic order is antiferromagnetic, down to 5 K, by magnetic susceptibility, on crushed single crystals (Jin et al., Inorganic Chemistry, 2011).", "The measured Néel temperature is 35 K, by magnetic susceptibility, on crushed single crystals (Jin et al., Inorganic Chemistry, 2011).", "A real order can be non-collinear, or repeat over a longer distance than any of the few arrangements that are calculated."], "ground_state": {"method": "r²SCAN", "program": "dft", "energy_above_hull_meV_per_atom": 0, "magnetic_order": "ferromagnetic", "kind_of_order_is_decided_in_this_method": false}, "notes_on_the_results": {"notes": ["Because of the f moments of Np, none of the figures below is given as a value.", "In this calculation it is an insulator, with a gap of 0.32 eV. That is judged on a k-mesh, between whose points so narrow a gap may close. Its spins are Np1 3.13 and Np2 3.93 μB, with what they induce around them. Spin–orbit coupling is left out, and the functional describes the f moments of Np badly, so what follows may be far from the truth.", "The chief couplings in meV, each with the first atom's number of such neighbours: Np2–Np2 +3.3 (1 at 4.00 Å), +1.6 (1 at 4.09 Å), +1.3 (2 at 4.13 Å), +3.1 (1 at 4.19 Å); Np1–Np1 +11.7 (2 at 4.15 Å); Np1–Np2 +2.8 (4 at 4.31 Å), +3.5 (2 at 4.43 Å), +1.8 (2 at 4.48 Å), +3.4 (2 at 5.27 Å).", "All of one atom's couplings add up to: Np1 +55.5, Np2 +30.2 meV. The model fades them out between 7 and 14 Å, and each sum is of the faded ones, though the chief couplings are given whole.", "In the model this order is stable against every small turn, so no spiral, canting or other order lies lower.", "In a classical Monte Carlo (UppASD) it orders at 121 K, against 163 K in mean field. The Curie–Weiss temperature is +138 K for these classical spins.", "Magnons, by UppASD's linear spin-wave theory without anisotropy: their band is 52 meV wide, and the stiffness D of ħω = Dq² is 76 meV Å², the geometric mean of three principal values that run from 64 to 90. That is an exchange stiffness A of 1.9 pJ/m.", "With the same couplings, quantum spins that all had one S would have mean-field and Curie–Weiss temperatures (S + 1)/S times as large as these classical ones. But the model's moments differ in size, and if the real spins do too, no such factor holds.", "The remaining notes are on the crystal's structure and ground state.", "The magnetic order is undecided, since the runs disagree on how the lowest states rank.", "The magnetic order is in doubt, since the runs that ranked the orders may have filled the orbitals differently."]}, "run_times": {"this_property": ["r²SCAN single point (32 atoms, 24 k-points, spin-polarised, light settings): 6.3 min on 16 vCPUs (AMD EPYC).", "r²SCAN single point with exchange couplings (32 atoms, 54 k-points, spin-polarised): 47 min on 16 vCPUs (AMD EPYC).", "UppASD, classical Heisenberg Monte Carlo temperature scan with the model's ground state and spin waves (12 spins and 1,096 couplings per cell, supercells of some thousands of spins): 18 s on 16 vCPUs (Intel Xeon).", "Together these used 14 vCPU-hours."]}}